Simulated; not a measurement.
{"step": "SiH2I* → SiH2* + I*", "face": "Mo₅Si₃(110)", "about": "Part of a network of reactions for the thermal atomic layer deposition of Mo5Si3 on itself. The slab was cut from the crystal at rev-vdW-DF2's lattice (a = 9.661, c = 4.905 Å), and is 6.8 Å thick, with its lowest 39% of atoms held and Si outermost. In rev-vdW-DF2 it had the lowest surface energy of 18 endings of 3 low-index faces that aren't polar, each in its smallest cell, at chemical potentials midway between those of the film's equilibria with its two neighbouring solids. In rev-vdW-DF2's tests of this slab with Cl, CO and an adatom, a finer k-mesh than the energies' moved an energy of adsorption by up to 0.01 eV (0.7%), a wider cell (where the site was the same) by 0.010 eV (0.5%), and more held layers by 0.11 eV (5.8%), where the percentages are of those energies' mean size.", "method": "Plane-wave PAW DFT in our DFT code. rev-vdW-DF2 made the structures and vibrations, from starts that learned potentials proposed, and r²SCAN+rVV10, optB88-vdW and RPBE are single points on those structures. optB88-vdW is close kin to rev-vdW-DF2, so their agreement shows little, and RPBE has no dispersion, so it binds large fragments too weakly. A star marks what is adsorbed. Each fragment is alone in its cell on a clean face, where a film that grows is crowded and rough. Energies are electronic, with no zero-point energy unless they say so. The slab is Mo30Si24, with its lowest 21 atoms held, in a cell of 1.01 nm² by 22.5 Å, with a dipole correction. Its k-mesh is 2×2 shifted for structures and 3×3 for energies, which are extrapolated from a Gaussian smearing of 0.2 eV. Each energy had a search for lower electronic states. rev-vdW-DF2's also tested for a magnet, and the other methods have spin only where it found one. Wavenumbers are with the slab held still, so by the reduced mass the stretch of a bond to one of its atoms is too low, by up to about half where that atom is much the lighter. Reactants and products are each at their lowest found, and apart, from runs that aren't among those timed here. Atoms count as bonded within 1.22 times the sum of their covalent radii plus 0.1 Å, and hollows of different stacking aren't told apart.", "search": "The learned potential PET-MAD began 18 scans and 40 guesses with the bonds half made, and refined the lowest, which it also tried at 24 other places. Another learned potential climbed from 32 copies of the lowest tops. DFT tried 2 of the lowest paths, and a lower one may exist. Moves between sites and conformers are taken to be faster than the step. One calculator jumped between all these structures, which is the likely cause of any warning on its trajectory's energy.", "known_errors": ["Against 15 barriers of small molecules on Ru, Rh, Ir and NiAl, derived from measurements (three are those of functionals that match molecular beams, one of them RPBE), the mean absolute error was 0.41 eV (46% of the mean size) in rev-vdW-DF2, 0.50 (55%) in r²SCAN+rVV10, 0.35 (39%) in optB88-vdW and 0.16 (18%) in RPBE. On average rev-vdW-DF2 put the 7 from the gas 0.56 eV (77%) too low, the 5 splittings on the surface 0.29 eV (31%) too low and the 3 recombinations 0.28 eV (22%) too high. In rev-vdW-DF2, 29 differences between them of over 0.2 eV (0.87 on average) were 58% off, and 86% had the right sign. So rev-vdW-DF2 missed our pass mark (0.2 eV and 25%, with differences under 50% off and 85% right in sign). RPBE met it. Trends between faces are barely tested. No measured case had a halogen, a precursor or a large ligand, or was on Mo or a silicide.", "A random 162 steps were searched again on PET-MAD alone, about three times as hard and from another seed. In rev-vdW-DF2 its top was over 0.1 eV lower (about 14% of a typical barrier) in 24, and that much higher in 11. Only 10 of the lower ones were converged saddles that lead to the products, and those were at most 0.5 eV lower.", "As a test of the program alone, VASP made r²SCAN+rVV10 single points on the same structures for 1099 steps of smaller fragments without spin. Its barriers differed from our DFT code's by a mean 0.004 eV (0.6% of their mean size), and by at most 0.03."], "outcome": "The top is a saddle that was converged on DFT's forces, with a negative curvature along its mode. DFT relaxations from its two sides gave the structures before and after it. Those could stop at 0.05 eV/Å, so either may be a shelf and no true minimum.", "top_above_the_reactants_eV": {"rev-vdW-DF2": 0.41, "r²SCAN+rVV10": 0.44, "optB88-vdW": 0.44, "RPBE": 0.54, "range": "0.13 eV, 28% of their mean size (0.03 eV without RPBE)"}, "reaction_energy_eV": {"rev-vdW-DF2": -0.45, "r²SCAN+rVV10": -0.43, "optB88-vdW": -0.46, "RPBE": -0.3, "range": "0.16 eV, 39% of their mean size (0.03 eV without RPBE)", "signs": "agree"}, "rates": {"about": "By transition-state theory, at kT/h over the highest in free energy of the top and the two sides, with no tunnelling, diffusion or count of equivalent paths. Where two fragments meet, a constant is per site, and is to be multiplied by both coverages. The adsorbate's atoms vibrate harmonically on a rigid slab, with imaginary modes and those under 50 cm⁻¹ raised to that, which understates the entropy of what is loosely bound.", "°C": [200, 300, 400], "forward": {"rev-vdW-DF2_zero_point_change_to_the_top_eV": -0.02, "rev-vdW-DF2_prefactor_over_the_top_at_300_°C_per_s": "2.2e+12", "log10_rate_constant_per_s": {"rev-vdW-DF2": [8.2, 9.0, 9.5], "r²SCAN+rVV10": [7.8, 8.6, 9.2], "optB88-vdW": [7.9, 8.7, 9.2], "RPBE": [6.8, 7.8, 8.5], "range": [1.4, 1.2, 1.0], "range_without_RPBE": [0.4, 0.4, 0.3]}}, "backward": {"rev-vdW-DF2_zero_point_change_to_the_top_eV": 0.0, "rev-vdW-DF2_prefactor_over_the_top_at_300_°C_per_s": "1.2e+12", "log10_rate_constant_per_s": {"rev-vdW-DF2": [2.9, 4.5, 5.6], "r²SCAN+rVV10": [2.8, 4.4, 5.5], "optB88-vdW": [2.5, 4.1, 5.3], "RPBE": [3.0, 4.6, 5.7], "range": [0.5, 0.5, 0.4], "range_without_RPBE": [0.4, 0.4, 0.3]}}}, "in_rev-vdW-DF2": {"apart": {"SiH2I*": "Si to 2 Mo; H to 1 Mo", "I*": "I to 2 Mo", "SiH2*": "Si to 2 Mo"}, "along_the_path": {"before": {"eV_against_the_top_on_the_structures_mesh": -0.37, "parting_Si1–I4_Å": 2.51, "bonded": "Si to 2 Mo; H to 1 Mo"}, "top": {"eV_against_the_top_on_the_structures_mesh": 0.0, "parting_Si1–I4_Å": 2.79, "bonded": "Si to 2 Mo and 1 Si; H to 1 Mo; I to 1 Mo"}, "after": {"eV_against_the_top_on_the_structures_mesh": -0.77, "parting_Si1–I4_Å": 4.24, "bonded": "Si to 2 Mo and 1 Si; H to 1 Mo; I to 2 Mo"}}, "at_the_top": {"bonds_to_the_slab_Å": {"Si1–Mo(s)": [2.42, 2.68], "Si1–Si(s)": [2.9], "H2–Mo(s)": [1.86], "I4–Mo(s)": [3.37]}, "own_bonds_Å": {"Si1–H2": 1.64, "Si1–H3": 1.5, "Si1–I4": 2.79}, "bader_charge_e": -0.33, "bader_charges_e": {"Si1": 1.22, "H2": -0.57, "H3": -0.61, "I4": -0.38}, "work_function_eV": {"clean": 4.92, "with_it": 4.74}, "d_band_centre_of_the_bonded_atoms_when_clean_eV": -0.32, "largest_move_of_a_slab_atom_Å": 0.23, "wavenumbers_cm-1": "46i 38 79 167 207 317 408 558 636 1388 1449 2099", "structure_Å": "Si1 0.00 0.00 1.18; H2 -0.93 -1.34 1.02; H3 0.33 -0.25 2.62; I4 -1.99 1.81 1.92; Si(s) -1.52 0.97 -1.09; Mo(s) 1.20 0.36 -0.89; Mo(s) -0.70 -1.67 -0.80; Mo(s) -2.39 3.57 -0.92"}}, "run_times": ["a search for a fragment's poses with the learned potential PET-MAD (58 atoms): 107 s on 16 vCPUs (AMD EPYC).", "a search for a step's saddles with the learned potential PET-MAD (58 atoms): 415 s on 16 vCPUs (AMD EPYC).", "rev-vdW-DF2 search for a saddle and its ends in our DFT code, with the learned potential PET-MAD choosing the steps (58 atoms): 373 s on 16 vCPUs (AMD EPYC).", "rev-vdW-DF2 relaxation of a slab in our DFT code (54 atoms): 20 s on 16 vCPUs (AMD EPYC).", "rev-vdW-DF2 single point on a slab in our DFT code, with a search for lower electronic states, 3 runs (54 to 58 atoms): 14 to 186 s each on 16 vCPUs (AMD EPYC, Intel Xeon).", "r²SCAN+rVV10 single point on a slab in our DFT code, with a search for lower electronic states, 2 runs (54 to 58 atoms): 83 to 105 s each on 16 vCPUs (Intel Xeon).", "optB88-vdW single point on a slab in our DFT code, with a search for lower electronic states, 2 runs (54 to 58 atoms): 19 to 78 s each on 16 vCPUs (AMD EPYC, Intel Xeon).", "RPBE single point on a slab in our DFT code, with a search for lower electronic states, 2 runs (54 to 58 atoms): 16 to 71 s each on 16 vCPUs (AMD EPYC, Intel Xeon).", "searches for saddles and their ends with a learned potential, and not DFT (58 atoms): 14 s on one shared H100.", "rev-vdW-DF2 force constants of an adsorbate by finite differences in our DFT code (58 atoms): 189 s on 16 vCPUs (Intel Xeon)."]}